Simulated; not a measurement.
{"title": "On MnCl₂(10-14), one Mn atom takes 2 CH₃CN", "sort": "ligand addition", "process": "A model of a step in thermal atomic layer etching. Materials and reagents are varied systematically, so this pair needn't be a known or workable etch.", "surface": "MnCl₂(10-14). The reacting atom is one of the top Mn atoms, chosen for its low coordination. It starts with 5 Cl as neighbours, of which no Cl is terminal.", "notation": "Each energy is that of its equation's right side less the left, so it's negative where energy is released. What isn't in square brackets is a gas.", "series": [{"series": "On chlorides, heavier halides and chlorinated surfaces, a metal atom takes 2 CH₃CN", "what_changes": "the surface", "here": "MnCl₂(10-14)"}, {"series": "On the (10-14) face of a dichloride of the CdCl₂ type, a metal atom takes 2 CH₃CN", "what_changes": "the compound", "here": "MnCl₂"}, {"series": "On MnCl₂(10-14), one Mn atom takes 2 of a neutral base", "what_changes": "the ligand", "here": "CH₃CN"}, {"series": "On MnCl₂(10-14), one Mn atom takes one CH₃CN after another", "what_changes": "their number", "here": 2}], "method": {"slab": "The slab was cut from the crystal, at r²SCAN+rVV10's lattice, as a stoichiometric and nonpolar one whose ending the learned potential PET-MAD chose. Both its sides were relaxed in r²SCAN+rVV10 before its lowest atoms were held. Its ions start in high spin, all parallel. The searches for lower electronic states keep that order, and no Hubbard U is used. For this record DFT relaxed all but the 18 held atoms of the slab's 72 (Mn₂₄Cl₄₈), in a periodic cell of 13.15 by 13.15 Å at 66° (1.58 nm²) that is 27.5 Å high.", "dft": "Plane-wave PAW DFT in our DFT code, with a cutoff of 570 eV (around which the plane waves fade out), the Γ point alone, Gaussian smearing of 0.02 eV and a dipole correction. Each gas is one molecule in a box, at the same cutoff. Structures were converged on r²SCAN+rVV10's own forces, to 0.03 eV/Å unless a doubt says otherwise, by our optimiser, in which a learned potential only chooses the next point. Each energy is then a single point with a search for lower electronic states, magnetic ones included. The values in HSE06-D3(BJ), rev-vdW-DF2, RPBE and ωB97M-V are such single points on r²SCAN+rVV10's structures, and not those methods' own minima or saddles. RPBE has no dispersion term, so can put a state that dispersion binds, as it does a large adsorbed molecule, far too high.", "search": "Each changed surface was searched with the potential PET-MAD-S 1.6, learned from r²SCAN without spin, with D3(BJ) added, in 144 to 480 relaxations from random starts, short hot dynamics, ligands placed anew and hops of anions. That potential was shown Mg in place of Mn. The lowest forms were then annealed and ranked again by a second learned potential, for further starts. Only forms in which every ligand is whole and bonded to the reacting atom, and no other metal atom has moved by over 1.6 Å, were counted. Those counts include a deeper search, from new starts and with more moves of anions, for the surface with 2 CH₃CN on its Mn atom and the surface without its Mn atom and 2 Cl. The vacancy was also searched without the limit on moves, which gained 0.1 eV at most. Molecules' shapes and spins were searched with the learned potential OrbMol-v2. DFT relaxed the lowest one or few of each, and its own lowest is given. A lower form may exist.", "crystal": "The bulk crystal is MnCl₂ in the space group R-3m, relaxed in r²SCAN+rVV10, with a 7×7×7 mesh of k-points. It starts as a ferromagnet, and its largest moment in μB ends at 4.6 in HSE06-D3(BJ), 4.6 in RPBE, 4.5 in rev-vdW-DF2, 4.6 in r²SCAN+rVV10 and 4.6 in ωB97M-V."}, "known_errors": ["This sort of step hasn't been checked against measurements on surfaces.", "A search with twice the effort and another seed led DFT to a form of one of the changed surfaces over 0.1 eV lower in 11 of 46 repeated cases (by up to 1.33 eV). Those repeats were made without any deeper search. On halides, slabs with 1.5 to 2.1 times the atoms changed 12 cases' energies by 0.076 eV on average (2.1% of their mean size), and by at most 0.22. VASP, on the same structures and where it found the same total moments, changed 26 cases' energies by 0.035 eV on average (1.3% of their mean size), and by at most 0.18. A finer k-mesh changed 24 cases' energies by 0.007 eV on average (0.2% of their mean size), and by at most 0.08.", "With two or more ligands on the atom, one search alone can miss a far lower form. ", "Molecules and crystals passed our check of the changes between like cases, against measured or tabulated enthalpies, which include the vibrations that these energies lack. r²SCAN+rVV10's mean errors, with their shares of the enthalpies' mean size, were 0.17 eV (5%) for 19 sublimations of halides, 0.10 eV (9%) for 13 gaseous dimers and adducts, 0.31 eV (33%) for 9 gas reactions that each exchange two to four F for Cl (half of it from InF₃ alone) and 0.33 eV (35%) for 4 reactions that form gaseous acetylacetonates. In the first two groups its values mostly lie above the enthalpies. On r²SCAN+rVV10's structures the four shares were 4, 8, 50 and 52% in HSE06-D3(BJ); 11, 10, 39 and 46% in rev-vdW-DF2; 43, 42, 41 and 53% in RPBE; 4, 5, 35 and 24% in ωB97M-V.", "Energies are electronic ones, extrapolated to no smearing, with no zero-point, thermal or entropy terms and no spin–orbit coupling. They hold for this slab and coverage, and the slab's size wasn't varied for this case.", "These are differences between minima. No barrier was calculated, nor any decomposition of the ligands, and each gas is the one written molecule, though some would condense or form larger ones."], "values": [{"quantity": "energy to take up the last ligand", "definition": "[the surface with 1 CH₃CN on its Mn atom] + CH₃CN → [the surface with 2 CH₃CN on its Mn atom]", "eV": {"r²SCAN+rVV10": -0.61, "HSE06-D3(BJ)": -0.55, "rev-vdW-DF2": -0.52, "RPBE": 0.07, "ωB97M-V": -0.59}, "agreement": "The 4 methods with dispersion agree on the sign, and span 0.09 eV, or 15% of r²SCAN+rVV10's value. RPBE, without dispersion, has the opposite sign to r²SCAN+rVV10."}, {"quantity": "energy for the atom to leave with its ligands", "definition": "[the surface with 2 CH₃CN on its Mn atom] → [the surface without its Mn atom and 2 Cl] + MnCl₂(CH₃CN)₂", "eV": {"r²SCAN+rVV10": 2.68, "HSE06-D3(BJ)": 2.88, "rev-vdW-DF2": 2.16, "RPBE": 0.31, "ωB97M-V": 2.99}, "agreement": "The 4 methods with dispersion agree on the sign, and span 0.83 eV, or 31% of r²SCAN+rVV10's value. RPBE, without dispersion, has the same sign as r²SCAN+rVV10."}, {"quantity": "energy for the atom to leave as its plain halide", "definition": "[the starting surface] → [the surface without its Mn atom and 2 Cl] + MnCl₂", "eV": {"r²SCAN+rVV10": 2.81, "HSE06-D3(BJ)": 3.01, "rev-vdW-DF2": 2.31, "RPBE": 1.07, "ωB97M-V": 3.09}, "agreement": "The 4 methods with dispersion agree on the sign, and span 0.78 eV, or 28% of r²SCAN+rVV10's value. RPBE, without dispersion, has the same sign as r²SCAN+rVV10."}, {"quantity": "energy of the whole removal from this site", "definition": "[the starting surface] + 2 CH₃CN → [the surface without its Mn atom and 2 Cl] + MnCl₂(CH₃CN)₂", "eV": {"r²SCAN+rVV10": 1.19, "HSE06-D3(BJ)": 1.5, "rev-vdW-DF2": 0.86, "RPBE": 0.04, "ωB97M-V": 1.54}, "agreement": "The 4 methods with dispersion agree on the sign, and span 0.68 eV, or 57% of r²SCAN+rVV10's value. RPBE, without dispersion, has the same sign as r²SCAN+rVV10."}, {"quantity": "energy of the whole removal from the bulk crystal", "definition": "[one Mn atom's share of the bulk crystal] + 2 CH₃CN → MnCl₂(CH₃CN)₂", "eV": {"r²SCAN+rVV10": 0.67, "HSE06-D3(BJ)": 0.9, "rev-vdW-DF2": 0.45, "RPBE": -0.16, "ωB97M-V": 0.92}, "agreement": "The 4 methods with dispersion agree on the sign, and span 0.47 eV, or 70% of r²SCAN+rVV10's value. RPBE, without dispersion, has the opposite sign to r²SCAN+rVV10."}], "notes": ["In the search for the surface with 2 CH₃CN on its Mn atom, the learned potential met a form 0.11 eV below its own lowest, in which a ligand was no longer bonded to the reacting atom, and which DFT didn't calculate. That form was passed over, so the state may be metastable.", "With 2 CH₃CN, 1 of the surface's own Cl has gone to a new site, and that state's energy includes this, on which the methods can differ much."], "states": {"about": "All of these are r²SCAN+rVV10's, unless a key names another method. An atom's number is its place in the cell, and a bonded neighbour is any atom within about 1.3 times the sum of the covalent radii. Atoms' moments are Hirshfeld's. A slab's gap and edges are those of the whole thin slab at its k-points, surface states and underside included, so they aren't the material's own. Where a molecule has no bound empty level, its LUMO is a state of its box. The dipole is the whole cell's, and is positive where its positive end is on top. Numbers differ from state to state. Positions are those of the reacting atom, its ligands and their bonded neighbours, or of the atoms around a vacancy, with the vacuum along +z.", "each": [{"state": "the starting surface", "formula": "Mn₂₄Cl₄₈", "bonded_neighbours_Å": {"Mn10": "Cl62 2.41, Cl61 2.41, Cl28 2.46, Cl59 2.59, Cl60 2.59"}, "bonds_that_tie_it_to_the_surface_Å": {"Mn10": [2.41, 2.41, 2.46, 2.59, 2.59]}, "bader_charges_e": {"Mn10": 1.41}, "moments_muB": {"cell": 120.0, "Mn10": 4.63, "sizes on the other Mn": "4.61 to 4.63"}, "gap_eV": {"r²SCAN+rVV10": 2.5, "HSE06-D3(BJ)": 4.2}, "band_edges_from_the_vacuum_eV": {"r²SCAN+rVV10": {"highest_filled": -6.2, "lowest_empty": -3.71}, "HSE06-D3(BJ)": {"highest_filled": -7.09, "lowest_empty": -2.89}}, "dipole_e_Å": 0.0, "positions_Å": "Mn10 12.88 0.41 13.81; Cl28 13.06 0.14 11.37; Cl59 15.41 -0.12 13.95; Cl60 12.34 -2.12 13.95; Cl61 13.61 2.65 14.31; Cl62 10.54 0.65 14.31"}, {"state": "the surface with 1 CH₃CN on its Mn atom", "formula": "Mn₂₄C₂H₃NCl₄₈", "other_starts_relaxed_by_dft_lie_higher_by_eV": [0.12], "bonded_neighbours_Å": {"Mn10": "N73 2.19, Cl62 2.43, Cl61 2.43, Cl28 2.60, Cl60 2.72, Cl59 2.73"}, "bonds_that_tie_it_to_the_surface_Å": {"Mn10": [2.43, 2.43, 2.6, 2.72, 2.73]}, "ligands'_bonds_to_metal_atoms_Å": ["CH₃CN: N73–Mn10 2.19"], "rise_from_its_starting_place_Å": 0.37, "bader_charges_e": {"Mn10": 1.46, "N73": -1.38, "sum over the ligands": 0.03}, "moments_muB": {"cell": 120.0, "Mn10": 4.61, "sizes on the other Mn": "4.60 to 4.63"}, "gap_eV": {"r²SCAN+rVV10": 2.51, "HSE06-D3(BJ)": 4.22}, "dipole_e_Å": 0.55}, {"state": "the surface with 2 CH₃CN on its Mn atom", "formula": "Mn₂₄C₄H₆N₂Cl₄₈", "other_starts_relaxed_by_dft_lie_higher_by_eV": [0.3, 0.3, 0.32], "bonded_neighbours_Å": {"Mn10": "N73 2.16, N79 2.17, Cl59 2.44, Cl28 2.57, Cl62 2.61, Cl61 2.68"}, "bonds_that_tie_it_to_the_surface_Å": {"Mn10": [2.44, 2.57, 2.61, 2.68]}, "ligands'_bonds_to_metal_atoms_Å": ["CH₃CN: N73–Mn10 2.16", "CH₃CN: N79–Mn10 2.17"], "rise_from_its_starting_place_Å": 0.31, "bader_charges_e": {"Mn10": 1.5, "N73": -1.4, "N79": -1.42, "sum over the ligands": 0.06}, "moments_muB": {"cell": 120.0, "Mn10": 4.58, "sizes on the other Mn": "4.60 to 4.63"}, "gap_eV": {"r²SCAN+rVV10": 2.41, "HSE06-D3(BJ)": 4.15}, "band_edges_from_the_vacuum_eV": {"r²SCAN+rVV10": {"highest_filled": -5.32, "lowest_empty": -2.92}, "HSE06-D3(BJ)": {"highest_filled": -6.27, "lowest_empty": -2.13}}, "dipole_e_Å": 0.68, "positions_Å": "Mn10 12.84 0.27 14.12; Cl28 13.03 0.13 11.56; Cl59 10.43 0.63 14.22; Cl61 15.46 -0.23 13.98; Cl62 12.22 -2.26 13.96; N73 13.21 -0.11 16.21; C74 13.97 -0.43 17.00; C75 14.95 -0.87 17.96; H76 14.69 -1.86 18.33; H77 15.02 -0.16 18.78; H78 15.92 -0.90 17.46; N79 13.36 2.36 14.34; C80 13.53 3.31 14.97; C81 13.77 4.47 15.79; H82 14.08 5.31 15.16; H83 14.58 4.22 16.48; H84 12.86 4.73 16.33"}, {"state": "CH₃CN", "formula": "C₂H₃N", "bader_charges_e": {"N1": -1.26}}, {"state": "the surface without its Mn atom and 2 Cl", "formula": "Mn₂₃Cl₄₆", "bonded_neighbours_Å": {"Cl27": "Mn22 2.41, Mn23 2.41", "Cl58": "Mn21 2.30, Mn22 2.53", "Cl59": "Mn14 2.30, Mn23 2.53", "Mn22": "Cl27 2.41, Cl58 2.53, Cl52 2.53, Cl57 2.61, Cl48 2.61, Cl46 2.66", "Mn23": "Cl27 2.41, Cl59 2.53, Cl52 2.53, Cl44 2.61, Cl55 2.61, Cl50 2.66", "Mn21": "Cl58 2.30, Cl63 2.35, Cl57 2.43, Cl56 2.44", "Mn14": "Cl59 2.30, Cl60 2.35, Cl44 2.43, Cl45 2.44"}, "moments_muB": {"cell": 115.0, "sizes on the other Mn": "4.60 to 4.63"}, "gap_eV": {"r²SCAN+rVV10": 2.47, "HSE06-D3(BJ)": 4.17}, "dipole_e_Å": 0.17, "positions_Å": "Mn14 9.83 -2.12 13.86; Mn21 16.43 2.19 13.86; Mn22 15.44 -0.28 11.58; Mn23 12.49 -2.21 11.58; Cl27 13.07 0.13 11.41; Cl58 15.49 0.10 14.08; Cl59 12.12 -2.10 14.08"}, {"state": "MnCl₂(CH₃CN)₂", "formula": "MnC₄H₆N₂Cl₂", "bonded_neighbours_Å": {"Mn1": "N4 2.15, N10 2.15, Cl2 2.25, Cl3 2.25"}, "bader_charges_e": {"Mn1": 1.43, "Cl2": -0.74, "Cl3": -0.74, "N4": -1.36, "N10": -1.36}, "moments_muB": {"molecule": 5.0, "Mn1": 4.49, "Cl2": 0.15, "Cl3": 0.15}, "homo_lumo_gap_eV": {"r²SCAN+rVV10": 2.77, "HSE06-D3(BJ)": 4.29}, "positions_Å": "Mn1 9.35 8.71 7.09; Cl2 10.33 6.79 6.45; Cl3 7.67 9.91 6.19; N4 8.74 8.37 9.11; C5 8.13 7.93 9.99; C6 7.36 7.38 11.08; H7 6.34 7.77 11.04; H8 7.34 6.30 11.00; H9 7.81 7.66 12.03; N10 10.96 10.12 7.26; C11 11.81 10.83 6.93; C12 12.86 11.71 6.51; H13 13.43 12.06 7.37; H14 13.53 11.19 5.83; H15 12.43 12.57 5.99"}, {"state": "MnCl₂", "formula": "MnCl₂", "bonded_neighbours_Å": {"Mn1": "Cl2 2.16, Cl3 2.16"}, "bader_charges_e": {"Mn1": 1.31, "Cl3": -0.66}, "moments_muB": {"molecule": 5.0, "Mn1": 4.75, "Cl2": 0.13, "Cl3": 0.13}}]}, "run_times": ["r²SCAN+rVV10 relaxation in our DFT code, with the learned potential PET-MAD choosing the steps, 9 runs (69 to 84 atoms): 179 to 809 s each on 16 vCPUs (AMD EPYC, Intel Xeon).", "r²SCAN+rVV10 single point in our DFT code, with a search for lower electronic states, 9 runs (69 to 84 atoms): 123 to 540 s each on 16 vCPUs (AMD EPYC, Intel Xeon).", "search for low forms with the learned potential PET-MAD and D3(BJ), 7 runs (69 to 84 atoms): 584 to 1,474 s each on 16 vCPUs (AMD EPYC, Intel Xeon).", "search for low forms with the learned potential PET-MAD and D3(BJ) (72 atoms): 858 s on 32 vCPUs (AMD EPYC).", "rev-vdW-DF2 single point in our DFT code, with a search for lower electronic states, 5 runs (69 to 84 atoms): 45 to 267 s each on 16 vCPUs (AMD EPYC, Intel Xeon).", "RPBE single point in our DFT code, with a search for lower electronic states, 5 runs (69 to 84 atoms): 33 to 113 s each on 16 vCPUs (AMD EPYC, Intel Xeon).", "HSE06-D3(BJ) single point in our DFT code, with a search for lower electronic states, 3 runs (69 to 72 atoms): 20 to 24 s each on one H200.", "ωB97M-V single point in our DFT code, with a search for lower electronic states, 2 runs (69 to 72 atoms): 53 to 66 s each on one H200.", "anneals by molecular dynamics, and relaxations with a learned potential, and not DFT, 4 runs (69 to 84 atoms): 85 to 125 s each on one shared H100.", "HSE06-D3(BJ) single point in our DFT code, with a search for lower electronic states (78 atoms): 531 s on 16 vCPUs (AMD EPYC).", "a run of our DFT code that needed more memory, 3 runs (15 to 84 atoms): 500 to 1,304 s each on 16 vCPUs (AMD EPYC, Intel Xeon).", "ωB97M-V single point in our DFT code, with a search for lower electronic states, 3 runs (69 to 84 atoms): 51 to 72 s each on one H100.", "HSE06-D3(BJ) single point in our DFT code, with a search for lower electronic states (84 atoms): 23 s on one H100.", "search for a molecule's low forms with the learned potential OrbMol-v2, 3 runs (3 to 15 atoms): 13 to 122 s each on 8 vCPUs (AMD EPYC).", "r²SCAN+rVV10 relaxation of a molecule in our DFT code, with the learned potential OrbMol-v2 choosing the steps, 3 runs (3 to 15 atoms): 18 to 321 s each on 16 vCPUs (AMD EPYC, Intel Xeon).", "r²SCAN+rVV10 single point of a molecule in our DFT code, with a search for lower electronic states, 2 runs (3 to 6 atoms): 61 to 62 s each on 8 vCPUs (AMD EPYC, Intel Xeon).", "rev-vdW-DF2 single point of a molecule in our DFT code, with a search for lower electronic states, 2 runs (3 to 6 atoms): 24 to 35 s each on 8 vCPUs (AMD EPYC).", "RPBE single point of a molecule in our DFT code, with a search for lower electronic states, 2 runs (3 to 6 atoms): 12 to 20 s each on 8 vCPUs (AMD EPYC).", "HSE06-D3(BJ) single point of a molecule in our DFT code, with a search for lower electronic states (6 atoms): 26 s on 8 vCPUs (AMD EPYC).", "a run of our DFT code that needed more memory (6 atoms): 226 s on 8 vCPUs (Intel Xeon).", "ωB97M-V single point of a molecule in our DFT code, with a search for lower electronic states (6 atoms): 77 s on 16 vCPUs (AMD EPYC).", "r²SCAN+rVV10 single point of a molecule in our DFT code, with a search for lower electronic states (15 atoms): 228 s on 16 vCPUs (Intel Xeon).", "rev-vdW-DF2 single point of a molecule in our DFT code, with a search for lower electronic states (15 atoms): 72 s on 16 vCPUs (Intel Xeon).", "RPBE single point of a molecule in our DFT code, with a search for lower electronic states (15 atoms): 64 s on 16 vCPUs (Intel Xeon).", "HSE06-D3(BJ) single point of a molecule in our DFT code, with a search for lower electronic states (15 atoms): 238 s on 16 vCPUs (Intel Xeon).", "ωB97M-V single point of a molecule in our DFT code, with a search for lower electronic states (15 atoms): 36 s on one H100.", "HSE06-D3(BJ) single point of a molecule in our DFT code, with a search for lower electronic states (3 atoms): 15 s on one H200.", "ωB97M-V single point of a molecule in our DFT code, with a search for lower electronic states (3 atoms): 23 s on one H200.", "r²SCAN+rVV10 single point of the bulk crystal in our DFT code, with a search for lower electronic states (3 atoms): 7 s on 16 vCPUs (AMD EPYC).", "rev-vdW-DF2 single point of the bulk crystal in our DFT code, with a search for lower electronic states (3 atoms): 6 s on 16 vCPUs (AMD EPYC).", "RPBE single point of the bulk crystal in our DFT code, with a search for lower electronic states (3 atoms): 6 s on 16 vCPUs (AMD EPYC).", "HSE06-D3(BJ) single point of the bulk crystal in our DFT code, with a search for lower electronic states (3 atoms): 14 s on one H100.", "ωB97M-V single point of the bulk crystal in our DFT code, with a search for lower electronic states (3 atoms): 23 s on one H200."]}